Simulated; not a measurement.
{"formula": "Rb3MgCl5", "space_group": "I4/mcm", "property": "relaxed structure and formation energy", "method": {"name": "r²SCAN+rVV10", "program": "dft"}, "notes": ["A learned potential took the relaxation's first steps, and DFT finished it. No distortion of lower symmetry was looked for, except any that an order of spins or orbitals brings, so the crystal may be unstable against one.", "The hull is built from a list of measured and predicted phases of these elements, in the same method. Most of those were relaxed by a learned potential and then loosely by DFT, which in a few left the potential's cell as it was.", "A label such as Rb1 counts that element's sites, in the structure's order.", "The formation energy is relative to bcc Rb, hcp Mg and Cl₂ molecules.", "Our list of phases has no other structure of this formula, so none was compared.", "The gap of a halide in r²SCAN+rVV10 is typically 25 to 35% too narrow, by our tests."], "structure": {"cell": {"a": 8.63, "c": 14.451}, "sites": [["Rb", "4a", 0, 0, 0.25], ["Rb", "8h", 0.1586, 0.6586, 0], ["Mg", "4b", 0, 0.5, 0.25], ["Cl", "4c", 0, 0, 0], ["Cl", "16l", 0.1498, 0.6498, 0.3482]], "relaxed_in": "r²SCAN+rVV10", "before_relaxation": {"source": "a calculated one from the Alexandria database", "space_group": "I4/mcm", "cell": {"a": 8.991, "c": 14.755}, "sites": [["Rb", "4a", 0, 0, 0.25], ["Rb", "8h", 0.1669, 0.6669, 0], ["Mg", "4b", 0, 0.5, 0.25], ["Cl", "4c", 0, 0, 0], ["Cl", "16l", 0.1447, 0.6447, 0.3476]]}}, "values": {"formation_energy_eV_per_atom": -2.283, "energy_above_hull_meV_per_atom": 21, "cohesive_energy_eV_per_atom": 3.49, "band_gap_eV": 5.15, "gap_is_direct": false, "least_direct_gap_eV": 5.21, "density_g_per_cm3": 2.83, "volume_Å3_per_atom": 29.9, "magnetic_order": "none", "dimensions_of_bonding": 3, "is_polar": false, "nearest_neighbours_Å": {"Mg–Cl": 2.31, "Rb–Cl": 3.21}, "neighbours": {"Rb1": "10 Cl (8 at 3.58 and 2 at 3.61 Å)", "Rb2": "8 Cl (2 at 3.21, 2 at 3.25 and 4 at 3.45 Å)", "Mg": "4 Cl at 2.31 Å [MgCl₄ tetrahedron, angles 104 to 112°]", "Cl1": "6 Rb (4 at 3.25 and 2 at 3.61 Å)", "Cl2": "1 Mg at 2.31 Å and 5 Rb (1 at 3.21, 2 at 3.45 and 2 at 3.58 Å)"}, "shortest_distances_of_other_pairs_Å": {"Rb–Rb": 3.87}, "lowest_mixture_of_other_formulas": [{"formula": "Rb2MgCl4", "space_group": "I4/mmm", "share_of_atoms": 0.778, "formation_energy_eV_per_atom": -2.31, "structure_is_from": "the Materials Project"}, {"formula": "RbCl", "space_group": "Pm-3m", "share_of_atoms": 0.222, "formation_energy_eV_per_atom": -2.282, "structure_is_from": "the Materials Project"}], "energy_above_that_mixture_meV_per_atom": 21}, "notes_on_the_results": {"notes": ["The RbCl in the mixture lies 5 meV per atom below its usual form, which is in space group Fm-3m (COD 9009736).", "The relaxed crystal is itself among the listed phases, one from Alexandria.", "No moments survive from a start with parallel spins.", "The band gap is indirect, from the zone-boundary point k = (0, 0, 1) to Γ. The least direct gap lies at Γ. Here k is in the reciprocal axes of the conventional cell."], "on_the_method": {"known_error": "On compounds with a large volume per atom in our tests, it missed measured formation enthalpies by 0.06 eV per atom and volumes by 1.7% on average. Its competing phases and elements may have used any of our builds. Put on one zero, their energies agreed within 0.13 meV per atom in nine of ten, but about one magnetic run in fifty ended in another state."}}, "run_times": {"relaxation_and_ground_state": ["The learned potential PET-MAD, first guess at the structure, which DFT may not use (18 atoms): 14 s on 4 vCPUs (AMD EPYC).", "r²SCAN+rVV10 single point, 2 runs (18 atoms): 12 s (75 k-points) and 26 s (16 k-points, spin-polarised) on 4 vCPUs.", "r²SCAN+rVV10 relaxation (18 atoms, 16 k-points, 5 steps): 21 s on 4 vCPUs (Intel Xeon).", "r²SCAN+rVV10 single point with band energies, 2 runs (18 atoms, 16 k-points): 7 s (bands at 37 k-points) and 9 s (bands at 16 k-points) on 16 vCPUs.", "Together these used 9.1 vCPU-minutes."]}}